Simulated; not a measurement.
{"material": "amorphous Al₀.₅Ti₀.₅O₁.₅N₀.₁₇ on 4H-SiC", "family": "amorphous insulators on GaN and silicon carbide", "design": {"channel": "4H-SiC", "host": "Ti", "guest": "Al", "share": 0.5, "nitrogen": 0.1}, "what": "one periodic stack of amorphous Al₀.₅Ti₀.₅O₁.₅N₀.₁₇ and 4H-SiC(0001), with two interfaces", "formula": "Al20Ti20C120H24N8O70Si120", "method": "Quenched from the melt with the learned potential PET-MAD, and partly relaxed in r²SCAN with the channel's inner planes held. The barriers use this stack's line-up, HSE06 edges for the channel, and dielectric-dependent PBE0 edges for the vibrating glass. The channel is two mirrored halves, whose backs are capped with hydrogen and face each other across a gap.", "check_against_measurements": {"summary": "Barriers for holes were compared with 18 photoemission values from three groups, mostly of simple oxides on GaN. A change of insulator within one group's values was 0.63 eV off, against 1.03 eV for predicting no change, but among the metal oxides alone it was hardly better than predicting no change. Barriers for electrons failed the same check (1.6 eV off, no better than no change), and oxynitrides, the interface's own dipole and the other properties are unchecked.", "properties": {"barrier for holes": {"bar": "missed, with an error in a change of 0.63 eV, where 0.5 was allowed and predicting no change gives 1.03", "least_change_taken_as_resolved": "0.65 eV"}}, "failed": {"barrier for electrons": "an error in a change of 1.63 eV, against a bar of 0.50 and 1.60 for predicting no change"}}, "known_limit": "Against 12 measured cases on GaN and SiC, ten of this method's conduction edges were within about 0.8 eV, as often high as low. MgO's was about 3 eV too low, and that of an oxide of Al and Ti 1.5 eV too high. So a change in the barrier for electrons between insulators was no better than predicting none.", "caveats": ["By our own rule, a cell is partly crystallised if its cations' strongest Bragg peak is over half a perfect crystal's. Glassy ones have 0.15 to 0.4 of it, and some lie between.", "The hybrid's gaps of these glasses can miss those of real films by about 2 eV either way. Silica's is 9.9 eV against a measured 8.9 (Afanas'ev and Stesmans, 2000), and MgO's barriers on GaN are 2.3 eV for holes and 0.1 for electrons, against a measured 1.2 and 2.8 (Supardan and colleagues, 2019)."], "why_null": "On GaN, this method put the conduction edge about 3 eV too low for MgO, and 1.5 eV too high for an oxide of Al and Ti, so it gives no barrier for electrons for insulators like those.", "against_photoemission": "This very pair wasn't compared. In the check's Al₂O₃ on 4H-SiC, the insulator's conduction edge over the channel's valence edge is 0.82 eV below one group's measured value, and the barrier for holes is 0.71 eV above one group's measured value. In the check's Al₂Hf₂O₇ on 4H-SiC, the insulator's conduction edge over the channel's valence edge is 0.24 eV below one group's measured value, and the barrier for holes is 1.01 eV above one group's measured value. Nitrogen moves the valence edge, and this design may miss by another amount.", "quench_ps": 13.8, "partly_crystallised": false, "strongest_bragg_peak_of_the_cations": 0.285, "barriers_ev": {"electrons": null, "holes": 1.497}, "r2scan_gap_at_one_k_point_ev": 2.249, "largest_force_left_ev_angstrom": 0.037, "structure_from_learned_potential": {"lattice_angstrom": [[9.228, 5.328, 0.0], [-9.228, 5.328, 0.0], [0.0, 0.0, 44.647]], "sites_fractional": [["Si", 0.0029, 0.5065, 0.6128], ["Si", 0.1668, 0.8384, 0.6139], ["Si", 0.992, 0.999, 0.6153], ["Si", 0.1687, 0.3353, 0.6145], ["Si", 0.3313, 0.6737, 0.6138], ["Si", 0.3331, 0.1665, 0.6138], ["Si", 0.4999, 0.5036, 0.6135], ["Si", 0.663, 0.8381, 0.613], ["Si", 0.4982, 0.0038, 0.6146], ["Si", 0.6687, 0.3359, 0.6133], ["Si", 0.8303, 0.6686, 0.6148], ["Si", 0.8325, 0.169, 0.6132], ["C", 0.166, 0.6713, 0.5991], ["C", 0.3328, 0.0028, 0.5996], ["C", 0.1643, 0.1657, 0.6008], ["C", 0.3337, 0.505, 0.6004], ["C", 0.4972, 0.8373, 0.5995], ["C", 0.4997, 0.3358, 0.6002], ["C", 0.665, 0.6698, 0.6], ["C", 0.8308, 0.0023, 0.5993], ["C", 0.665, 0.1678, 0.5994], ["C", 0.8346, 0.504, 0.5996], ["C", 0.9979, 0.8351, 0.6008], ["C", 0.0023, 0.3375, 0.6003], ["Si", 0.1665, 0.6674, 0.5571], ["Si", 0.3333, 0.0005, 0.5574], ["Si", 0.1659, 0.1659, 0.558], ["Si", 0.3335, 0.5011, 0.5577], ["Si", 0.4994, 0.8342, 0.5574], ["Si", 0.4998, 0.3336, 0.5575], ["Si", 0.6662, 0.667, 0.5575], ["Si", 0.833, 0.0004, 0.5573], ["Si", 0.6661, 0.1664, 0.5574], ["Si", 0.8337, 0.5009, 0.5574], ["Si", 0.9995, 0.8336, 0.558], ["Si", 0.0005, 0.334, 0.5576], ["C", 0.1667, 0.5, 0.5434], ["C", 0.3333, 0.8333, 0.5434], ["C", 0.1667, 1.0, 0.5434], ["C", 0.3333, 0.3333, 0.5434], ["C", 0.5, 0.6667, 0.5434], ["C", 0.5, 0.1667, 0.5434], ["C", 0.6667, 0.5, 0.5434], ["C", 0.8333, 0.8333, 0.5434], ["C", 0.6667, 1.0, 0.5434], ["C", 0.8333, 0.3333, 0.5434], ["C", 0.0, 0.6667, 0.5434], ["C", 0.0, 0.1667, 0.5434], ["Si", 0.1667, 0.5, 0.501], ["Si", 0.3333, 0.8333, 0.501], ["Si", 0.1667, 1.0, 0.501], ["Si", 0.3333, 0.3333, 0.501], ["Si", 0.5, 0.6667, 0.501], ["Si", 0.5, 0.1667, 0.501], ["Si", 0.6667, 0.5, 0.501], ["Si", 0.8333, 0.8333, 0.501], ["Si", 0.6667, 1.0, 0.501], ["Si", 0.8333, 0.3333, 0.501], ["Si", 0.0, 0.6667, 0.501], ["Si", 0.0, 0.1667, 0.501], ["C", 0.1667, 0.6667, 0.4869], ["C", 0.3333, 0.0, 0.4869], ["C", 0.1667, 0.1667, 0.4869], ["C", 0.3333, 0.5, 0.4869], ["C", 0.5, 0.8333, 0.4869], ["C", 0.5, 0.3333, 0.4869], ["C", 0.6667, 0.6667, 0.4869], ["C", 0.8333, 0.0, 0.4869], ["C", 0.6667, 0.1667, 0.4869], ["C", 0.8333, 0.5, 0.4869], ["C", 0.0, 0.8333, 0.4869], ["C", 0.0, 0.3333, 0.4869], ["Si", 0.1667, 0.6667, 0.4446], ["Si", 0.3333, 0.0, 0.4446], ["Si", 0.1667, 0.1667, 0.4446], ["Si", 0.3333, 0.5, 0.4446], ["Si", 0.5, 0.8333, 0.4446], ["Si", 0.5, 0.3333, 0.4446], ["Si", 0.6667, 0.6667, 0.4446], ["Si", 0.8333, 0.0, 0.4446], ["Si", 0.6667, 0.1667, 0.4446], ["Si", 0.8333, 0.5, 0.4446], ["Si", 0.0, 0.8333, 0.4446], ["Si", 0.0, 0.3333, 0.4446], ["C", 1.0, 0.5, 0.4306], ["C", 0.1667, 0.8333, 0.4306], ["C", 0.0, 0.0, 0.4306], ["C", 0.1667, 0.3333, 0.4306], ["C", 0.3333, 0.6667, 0.4306], ["C", 0.3333, 0.1667, 0.4306], ["C", 0.5, 0.5, 0.4306], ["C", 0.6667, 0.8333, 0.4306], ["C", 0.5, 1.0, 0.4306], ["C", 0.6667, 0.3333, 0.4306], ["C", 0.8333, 0.6667, 0.4306], ["C", 0.8333, 0.1667, 0.4306], ["Si", 1.0, 0.5, 0.3882], ["Si", 0.1667, 0.8333, 0.3882], ["Si", 0.0, 0.0, 0.3882], ["Si", 0.1667, 0.3333, 0.3882], ["Si", 0.3333, 0.6667, 0.3882], ["Si", 0.3333, 0.1667, 0.3882], ["Si", 0.5, 0.5, 0.3882], ["Si", 0.6667, 0.8333, 0.3882], ["Si", 0.5, 1.0, 0.3882], ["Si", 0.6667, 0.3333, 0.3882], ["Si", 0.8333, 0.6667, 0.3882], ["Si", 0.8333, 0.1667, 0.3882], ["C", 0.1667, 0.6667, 0.3741], ["C", 0.3333, 0.0, 0.3741], ["C", 0.1667, 0.1667, 0.3741], ["C", 0.3333, 0.5, 0.3741], ["C", 0.5, 0.8333, 0.3741], ["C", 0.5, 0.3333, 0.3741], ["C", 0.6667, 0.6667, 0.3741], ["C", 0.8333, 0.0, 0.3741], ["C", 0.6667, 0.1667, 0.3741], ["C", 0.8333, 0.5, 0.3741], ["C", 0.0, 0.8333, 0.3741], ["C", 0.0, 0.3333, 0.3741], ["H", 0.1667, 0.6667, 0.3501], ["H", 0.3333, 0.0, 0.3501], ["H", 0.1667, 0.1667, 0.3501], ["H", 0.3333, 0.5, 0.3501], ["H", 0.5, 0.8333, 0.3501], ["H", 0.5, 0.3333, 0.3501], ["H", 0.6667, 0.6667, 0.3501], ["H", 0.8333, 0.0, 0.3501], ["H", 0.6667, 0.1667, 0.3501], ["H", 0.8333, 0.5, 0.3501], ["H", 0.0, 0.8333, 0.3501], ["H", 0.0, 0.3333, 0.3501], ["Si", 0.0025, 0.5089, 0.0001], ["Si", 0.1715, 0.8389, 0.0007], ["Si", 0.9982, 0.0034, 0.9998], ["Si", 0.1674, 0.3325, 0.998], ["Si", 0.3337, 0.6679, 0.0002], ["Si", 0.3328, 0.1704, 0.0005], ["Si", 0.5024, 0.5065, 0.0007], ["Si", 0.6644, 0.8406, 0.9992], ["Si", 0.4991, 0.0015, 0.001], ["Si", 0.6676, 0.3397, 0.9999], ["Si", 0.8291, 0.6683, 0.9994], ["Si", 0.8356, 0.173, 1.0], ["C", 0.1683, 0.6715, 0.0148], ["C", 0.3348, 0.0041, 0.0149], ["C", 0.1647, 0.1684, 0.0143], ["C", 0.3319, 0.4998, 0.0134], ["C", 0.4986, 0.8355, 0.0146], ["C", 0.5021, 0.3382, 0.0141], ["C", 0.6677, 0.6746, 0.0141], ["C", 0.8327, 0.0052, 0.0138], ["C", 0.6677, 0.1713, 0.0131], ["C", 0.8334, 0.5037, 0.014], ["C", 0.0001, 0.8353, 0.0122], ["C", 0.0029, 0.3389, 0.0126], ["Si", 0.167, 0.6676, 0.0567], ["Si", 0.3334, 0.0003, 0.0568], ["Si", 0.1661, 0.1672, 0.0563], ["Si", 0.3326, 0.4993, 0.056], ["Si", 0.4997, 0.8334, 0.0566], ["Si", 0.5007, 0.3342, 0.0564], ["Si", 0.6669, 0.6684, 0.0563], ["Si", 0.8332, 0.0009, 0.0563], ["Si", 0.667, 0.1677, 0.0563], ["Si", 0.8331, 0.5006, 0.0564], ["Si", 1.0, 0.8336, 0.0559], ["Si", 0.001, 0.3342, 0.0559], ["C", 0.1667, 0.5, 0.0704], ["C", 0.3333, 0.8333, 0.0704], ["C", 0.1667, 1.0, 0.0704], ["C", 0.3333, 0.3333, 0.0704], ["C", 0.5, 0.6667, 0.0704], ["C", 0.5, 0.1667, 0.0704], ["C", 0.6667, 0.5, 0.0704], ["C", 0.8333, 0.8333, 0.0704], ["C", 0.6667, 1.0, 0.0704], ["C", 0.8333, 0.3333, 0.0704], ["C", 0.0, 0.6667, 0.0704], ["C", 0.0, 0.1667, 0.0704], ["Si", 0.1667, 0.5, 0.1128], ["Si", 0.3333, 0.8333, 0.1128], ["Si", 0.1667, 1.0, 0.1128], ["Si", 0.3333, 0.3333, 0.1128], ["Si", 0.5, 0.6667, 0.1128], ["Si", 0.5, 0.1667, 0.1128], ["Si", 0.6667, 0.5, 0.1128], ["Si", 0.8333, 0.8333, 0.1128], ["Si", 0.6667, 1.0, 0.1128], ["Si", 0.8333, 0.3333, 0.1128], ["Si", 0.0, 0.6667, 0.1128], ["Si", 0.0, 0.1667, 0.1128], ["C", 0.1667, 0.6667, 0.1269], ["C", 0.3333, 0.0, 0.1269], ["C", 0.1667, 0.1667, 0.1269], ["C", 0.3333, 0.5, 0.1269], ["C", 0.5, 0.8333, 0.1269], ["C", 0.5, 0.3333, 0.1269], ["C", 0.6667, 0.6667, 0.1269], ["C", 0.8333, 0.0, 0.1269], ["C", 0.6667, 0.1667, 0.1269], ["C", 0.8333, 0.5, 0.1269], ["C", 0.0, 0.8333, 0.1269], ["C", 0.0, 0.3333, 0.1269], ["Si", 0.1667, 0.6667, 0.1692], ["Si", 0.3333, 0.0, 0.1692], ["Si", 0.1667, 0.1667, 0.1692], ["Si", 0.3333, 0.5, 0.1692], ["Si", 0.5, 0.8333, 0.1692], ["Si", 0.5, 0.3333, 0.1692], ["Si", 0.6667, 0.6667, 0.1692], ["Si", 0.8333, 0.0, 0.1692], ["Si", 0.6667, 0.1667, 0.1692], ["Si", 0.8333, 0.5, 0.1692], ["Si", 0.0, 0.8333, 0.1692], ["Si", 0.0, 0.3333, 0.1692], ["C", 1.0, 0.5, 0.1832], ["C", 0.1667, 0.8333, 0.1832], ["C", 0.0, 0.0, 0.1832], ["C", 0.1667, 0.3333, 0.1832], ["C", 0.3333, 0.6667, 0.1832], ["C", 0.3333, 0.1667, 0.1832], ["C", 0.5, 0.5, 0.1832], ["C", 0.6667, 0.8333, 0.1832], ["C", 0.5, 1.0, 0.1832], ["C", 0.6667, 0.3333, 0.1832], ["C", 0.8333, 0.6667, 0.1832], ["C", 0.8333, 0.1667, 0.1832], ["Si", 1.0, 0.5, 0.2256], ["Si", 0.1667, 0.8333, 0.2256], ["Si", 0.0, 0.0, 0.2256], ["Si", 0.1667, 0.3333, 0.2256], ["Si", 0.3333, 0.6667, 0.2256], ["Si", 0.3333, 0.1667, 0.2256], ["Si", 0.5, 0.5, 0.2256], ["Si", 0.6667, 0.8333, 0.2256], ["Si", 0.5, 1.0, 0.2256], ["Si", 0.6667, 0.3333, 0.2256], ["Si", 0.8333, 0.6667, 0.2256], ["Si", 0.8333, 0.1667, 0.2256], ["C", 0.1667, 0.6667, 0.2397], ["C", 0.3333, 0.0, 0.2397], ["C", 0.1667, 0.1667, 0.2397], ["C", 0.3333, 0.5, 0.2397], ["C", 0.5, 0.8333, 0.2397], ["C", 0.5, 0.3333, 0.2397], ["C", 0.6667, 0.6667, 0.2397], ["C", 0.8333, 0.0, 0.2397], ["C", 0.6667, 0.1667, 0.2397], ["C", 0.8333, 0.5, 0.2397], ["C", 0.0, 0.8333, 0.2397], ["C", 0.0, 0.3333, 0.2397], ["H", 0.1667, 0.6667, 0.2637], ["H", 0.3333, 0.0, 0.2637], ["H", 0.1667, 0.1667, 0.2637], ["H", 0.3333, 0.5, 0.2637], ["H", 0.5, 0.8333, 0.2637], ["H", 0.5, 0.3333, 0.2637], ["H", 0.6667, 0.6667, 0.2637], ["H", 0.8333, 0.0, 0.2637], ["H", 0.6667, 0.1667, 0.2637], ["H", 0.8333, 0.5, 0.2637], ["H", 0.0, 0.8333, 0.2637], ["H", 0.0, 0.3333, 0.2637], ["O", 0.2105, 0.9965, 0.7021], ["O", 0.9084, 0.3903, 0.9123], ["Al", 0.6653, 0.5979, 0.675], ["O", 0.465, 0.8533, 0.9115], ["Ti", 0.6823, 0.5112, 0.857], ["O", 0.9514, 0.7448, 0.766], ["O", 0.1514, 0.8806, 0.8667], ["Al", 0.5165, 0.7518, 0.7894], ["O", 0.3899, 0.5692, 0.798], ["O", 0.3149, 0.2849, 0.705], ["Ti", 0.939, 0.5636, 0.902], ["N", 0.2475, 0.8596, 0.7551], ["O", 0.2507, 0.4589, 0.8836], ["O", 0.6793, 0.9774, 0.6992], ["Ti", 0.492, 0.4653, 0.7856], ["O", 0.3878, 0.6564, 0.7016], ["O", 0.4629, 0.872, 0.804], ["O", 0.4002, 0.8959, 0.7003], ["N", 0.3072, 0.7282, 0.8568], ["Al", 0.5204, 0.6605, 0.7264], ["Al", 0.5619, 0.0274, 0.828], ["O", 0.9837, 0.5746, 0.8621], ["O", 0.1583, 0.0684, 0.8246], ["Ti", 0.6213, 0.9629, 0.9327], ["Ti", 0.1692, 0.5475, 0.8646], ["O", 0.3524, 0.0455, 0.9085], ["Al", 0.3865, 0.415, 0.8816], ["O", 0.1291, 0.0742, 0.754], ["O", 0.4989, 0.1718, 0.706], ["Ti", 0.8533, 0.9593, 0.6864], ["O", 0.6372, 0.1536, 0.918], ["O", 0.1972, 0.8427, 0.9627], ["O", 0.9829, 0.1378, 0.7009], ["O", 0.3234, 0.2445, 0.8622], ["Al", 0.0975, 0.1185, 0.7903], ["O", 0.0134, 0.5326, 0.9636], ["O", 0.4855, 0.0274, 0.8632], ["Al", 0.1589, 0.6831, 0.6692], ["O", 0.9428, 0.1938, 0.8493], ["N", 0.8066, 0.3008, 0.7062], ["Ti", 0.841, 0.3387, 0.6687], ["O", 0.8112, 0.6608, 0.6509], ["O", 0.6535, 0.8606, 0.9631], ["O", 0.4784, 0.4967, 0.7433], ["Al", 0.2856, 0.2695, 0.9385], ["O", 0.6735, 0.1495, 0.7556], ["Al", 0.3447, 0.0186, 0.9472], ["O", 0.1632, 0.3103, 0.9606], ["O", 0.321, 0.6916, 0.6505], ["Ti", 0.0855, 0.8331, 0.73], ["O", 0.6491, 0.8397, 0.6493], ["Ti", 0.86, 0.1333, 0.8146], ["Ti", 0.1875, 0.4459, 0.7919], ["Al", 0.828, 0.0289, 0.8701], ["O", 0.4927, 0.0028, 0.9639], ["O", 0.5601, 0.4058, 0.819], ["O", 0.1929, 0.3373, 0.6505], ["Ti", 0.5069, 0.827, 0.6794], ["O", 0.8563, 0.6961, 0.8295], ["O", 0.3428, 0.1716, 0.6515], ["Al", 0.0242, 0.6256, 0.7788], ["O", 0.1292, 0.4743, 0.8258], ["N", 0.3055, 0.3021, 0.7924], ["O", 0.9785, 0.0037, 0.9632], ["Ti", 0.6556, 0.5097, 0.9393], ["N", 0.8074, 0.0304, 0.9108], ["O", 0.7123, 0.1881, 0.8113], ["O", 0.6997, 0.9758, 0.8397], ["O", 0.5487, 0.5525, 0.8654], ["Al", 0.3681, 0.0321, 0.6799], ["O", 0.1328, 0.7543, 0.809], ["Al", 0.3352, 0.3277, 0.6669], ["O", 0.4839, 0.7662, 0.7514], ["Ti", 0.3696, 0.2198, 0.8219], ["O", 0.8363, 0.1804, 0.6496], ["O", 0.6848, 0.356, 0.9613], ["O", 0.03, 0.246, 0.7889], ["O", 0.58, 0.344, 0.7635], ["O", 0.6576, 0.7277, 0.6986], ["Al", 0.5242, 0.1638, 0.8902], ["O", 0.6389, 0.465, 0.7008], ["Al", 0.0325, 0.7383, 0.8415], ["O", 0.1775, 0.8387, 0.6505], ["Al", 0.7142, 0.3001, 0.7792], ["N", 0.3288, 0.1625, 0.9632], ["O", 0.0151, 0.5199, 0.6509], ["Al", 0.1789, 0.6715, 0.9483], ["N", 0.1174, 0.6962, 0.7091], ["Ti", 0.1379, 0.0496, 0.8679], ["O", 0.1505, 0.6841, 0.91], ["O", 0.6552, 0.7026, 0.7885], ["Al", 0.3076, 0.8925, 0.7945], ["Al", 0.7798, 0.2857, 0.9389], ["O", 0.5138, 0.5116, 0.9644], ["O", 0.136, 0.1582, 0.9115], ["Ti", 0.3266, 0.8566, 0.8838], ["Ti", 0.6518, 0.1287, 0.7168], ["O", 0.9494, 0.8961, 0.7106], ["O", 0.9622, 0.9858, 0.6511], ["N", 0.7652, 0.5667, 0.9033], ["O", 0.4969, 0.4917, 0.6519], ["Ti", 0.2857, 0.7361, 0.733], ["O", 0.4414, 0.3804, 0.9164], ["O", 0.322, 0.6642, 0.964], ["O", 0.4075, 0.0718, 0.8098], ["O", 0.6161, 0.3283, 0.8705], ["O", 0.1631, 0.5739, 0.7658], ["Ti", 0.1265, 0.1064, 0.7151], ["Ti", 0.9734, 0.1205, 0.9344], ["O", 0.8736, 0.4596, 0.7843], ["O", 0.9509, 0.9626, 0.8685], ["O", 0.8377, 0.1842, 0.962], ["O", 0.4858, 0.0018, 0.6513], ["Ti", 0.5096, 0.3402, 0.7248], ["Al", 0.8441, 0.784, 0.7948], ["O", 0.9053, 0.9766, 0.7979], ["O", 0.804, 0.648, 0.9629], ["O", 0.6852, 0.3396, 0.6495]]}, "structure_after_r2scan": {"lattice_angstrom": [[9.228, 5.328, 0.0], [-9.228, 5.328, 0.0], [0.0, 0.0, 44.647]], "sites_fractional": [["Si", 0.0023, 0.5017, 0.6126], ["Si", 0.1678, 0.8344, 0.6139], ["Si", 0.992, 0.994, 0.6155], ["Si", 0.1689, 0.3306, 0.6149], ["Si", 0.3315, 0.668, 0.6134], ["Si", 0.3328, 0.1614, 0.6136], ["Si", 0.4999, 0.4981, 0.6136], ["Si", 0.663, 0.8318, 0.6129], ["Si", 0.4991, 0.9989, 0.6141], ["Si", 0.6685, 0.331, 0.6132], ["Si", 0.831, 0.6636, 0.6144], ["Si", 0.8326, 0.1651, 0.6131], ["C", 0.1661, 0.6673, 0.5991], ["C", 0.3333, 0.9987, 0.5995], ["C", 0.1639, 0.1614, 0.6009], ["C", 0.3339, 0.5005, 0.6006], ["C", 0.4977, 0.8327, 0.5994], ["C", 0.4995, 0.3313, 0.6002], ["C", 0.6652, 0.6647, 0.5999], ["C", 0.8309, 0.9982, 0.5996], ["C", 0.6653, 0.1639, 0.5993], ["C", 0.8342, 0.4994, 0.5995], ["C", 0.9987, 0.8312, 0.6009], ["C", 0.0026, 0.3334, 0.6004], ["Si", 0.1664, 0.6668, 0.5571], ["Si", 0.3332, 0.9998, 0.5574], ["Si", 0.1656, 0.1651, 0.5581], ["Si", 0.3336, 0.5003, 0.5578], ["Si", 0.4995, 0.8334, 0.5573], ["Si", 0.4999, 0.3329, 0.5575], ["Si", 0.6661, 0.666, 0.5575], ["Si", 0.8329, 0.9997, 0.5575], ["Si", 0.6661, 0.1657, 0.5574], ["Si", 0.8337, 0.5001, 0.5574], ["Si", 0.9998, 0.833, 0.5581], ["Si", 0.0008, 0.3334, 0.5577], ["C", 0.1667, 0.5, 0.5434], ["C", 0.3333, 0.8333, 0.5434], ["C", 0.1667, 1.0, 0.5434], ["C", 0.3333, 0.3333, 0.5434], ["C", 0.5, 0.6667, 0.5434], ["C", 0.5, 0.1667, 0.5434], ["C", 0.6667, 0.5, 0.5434], ["C", 0.8333, 0.8333, 0.5434], ["C", 0.6667, 1.0, 0.5434], ["C", 0.8333, 0.3333, 0.5434], ["C", 0.0, 0.6667, 0.5434], ["C", 0.0, 0.1667, 0.5434], ["Si", 0.1667, 0.5, 0.501], ["Si", 0.3333, 0.8333, 0.501], ["Si", 0.1667, 1.0, 0.501], ["Si", 0.3333, 0.3333, 0.501], ["Si", 0.5, 0.6667, 0.501], ["Si", 0.5, 0.1667, 0.501], ["Si", 0.6667, 0.5, 0.501], ["Si", 0.8333, 0.8333, 0.501], ["Si", 0.6667, 1.0, 0.501], ["Si", 0.8333, 0.3333, 0.501], ["Si", 0.0, 0.6667, 0.501], ["Si", 0.0, 0.1667, 0.501], ["C", 0.1667, 0.6667, 0.4869], ["C", 0.3333, 0.0, 0.4869], ["C", 0.1667, 0.1667, 0.4869], ["C", 0.3333, 0.5, 0.4869], ["C", 0.5, 0.8333, 0.4869], ["C", 0.5, 0.3333, 0.4869], ["C", 0.6667, 0.6667, 0.4869], ["C", 0.8333, 0.0, 0.4869], ["C", 0.6667, 0.1667, 0.4869], ["C", 0.8333, 0.5, 0.4869], ["C", 0.0, 0.8333, 0.4869], ["C", 0.0, 0.3333, 0.4869], ["Si", 0.1667, 0.6667, 0.4446], ["Si", 0.3333, 0.0, 0.4446], ["Si", 0.1667, 0.1667, 0.4446], ["Si", 0.3333, 0.5, 0.4446], ["Si", 0.5, 0.8333, 0.4446], ["Si", 0.5, 0.3333, 0.4446], ["Si", 0.6667, 0.6667, 0.4446], ["Si", 0.8333, 0.0, 0.4446], ["Si", 0.6667, 0.1667, 0.4446], ["Si", 0.8333, 0.5, 0.4446], ["Si", 0.0, 0.8333, 0.4446], ["Si", 0.0, 0.3333, 0.4446], ["C", 1.0, 0.5, 0.4306], ["C", 0.1667, 0.8333, 0.4306], ["C", 0.0, 0.0, 0.4306], ["C", 0.1667, 0.3333, 0.4306], ["C", 0.3333, 0.6667, 0.4306], ["C", 0.3333, 0.1667, 0.4306], ["C", 0.5, 0.5, 0.4306], ["C", 0.6667, 0.8333, 0.4306], ["C", 0.5, 1.0, 0.4306], ["C", 0.6667, 0.3333, 0.4306], ["C", 0.8333, 0.6667, 0.4306], ["C", 0.8333, 0.1667, 0.4306], ["Si", 1.0, 0.5, 0.3882], ["Si", 0.1667, 0.8333, 0.3882], ["Si", 0.0, 0.0, 0.3882], ["Si", 0.1667, 0.3333, 0.3882], ["Si", 0.3333, 0.6667, 0.3882], ["Si", 0.3333, 0.1667, 0.3882], ["Si", 0.5, 0.5, 0.3882], ["Si", 0.6667, 0.8333, 0.3882], ["Si", 0.5, 1.0, 0.3882], ["Si", 0.6667, 0.3333, 0.3882], ["Si", 0.8333, 0.6667, 0.3882], ["Si", 0.8333, 0.1667, 0.3882], ["C", 0.1667, 0.6667, 0.3741], ["C", 0.3333, 0.0, 0.3741], ["C", 0.1667, 0.1667, 0.3741], ["C", 0.3333, 0.5, 0.3741], ["C", 0.5, 0.8333, 0.3741], ["C", 0.5, 0.3333, 0.3741], ["C", 0.6667, 0.6667, 0.3741], ["C", 0.8333, 0.0, 0.3741], ["C", 0.6667, 0.1667, 0.3741], ["C", 0.8333, 0.5, 0.3741], ["C", 0.0, 0.8333, 0.3741], ["C", 0.0, 0.3333, 0.3741], ["H", 0.1667, 0.6667, 0.3501], ["H", 0.3333, 0.0, 0.3501], ["H", 0.1667, 0.1667, 0.3501], ["H", 0.3333, 0.5, 0.3501], ["H", 0.5, 0.8333, 0.3501], ["H", 0.5, 0.3333, 0.3501], ["H", 0.6667, 0.6667, 0.3501], ["H", 0.8333, 0.0, 0.3501], ["H", 0.6667, 0.1667, 0.3501], ["H", 0.8333, 0.5, 0.3501], ["H", 0.0, 0.8333, 0.3501], ["H", 0.0, 0.3333, 0.3501], ["Si", 0.0017, 0.5057, 0.0003], ["Si", 0.1711, 0.8365, 0.001], ["Si", 0.9983, 0.0008, 0.9999], ["Si", 0.1683, 0.3309, 0.9984], ["Si", 0.3341, 0.6653, 0.0005], ["Si", 0.333, 0.1665, 0.0002], ["Si", 0.5018, 0.5017, 0.0004], ["Si", 0.6647, 0.8369, 0.9995], ["Si", 0.499, 0.9979, 0.0007], ["Si", 0.6677, 0.3358, 1.0], ["Si", 0.8284, 0.6646, 0.9992], ["Si", 0.8352, 0.1689, 0.0001], ["C", 0.1681, 0.6689, 0.0149], ["C", 0.3349, 0.0012, 0.015], ["C", 0.1655, 0.166, 0.0143], ["C", 0.3331, 0.498, 0.0136], ["C", 0.499, 0.8329, 0.0146], ["C", 0.502, 0.3345, 0.0141], ["C", 0.6669, 0.6708, 0.0138], ["C", 0.8328, 0.0021, 0.014], ["C", 0.6674, 0.1679, 0.0131], ["C", 0.833, 0.5009, 0.014], ["C", 0.9994, 0.8324, 0.0122], ["C", 0.0025, 0.3362, 0.0126], ["Si", 0.167, 0.6672, 0.0567], ["Si", 0.3335, 1.0, 0.0567], ["Si", 0.1663, 0.1667, 0.0562], ["Si", 0.333, 0.4991, 0.0561], ["Si", 0.4996, 0.833, 0.0565], ["Si", 0.5006, 0.3335, 0.0563], ["Si", 0.6666, 0.6676, 0.0561], ["Si", 0.8331, 0.0005, 0.0563], ["Si", 0.6667, 0.167, 0.0562], ["Si", 0.833, 0.5001, 0.0563], ["Si", 0.9997, 0.8329, 0.0558], ["Si", 0.0009, 0.3337, 0.0558], ["C", 0.1667, 0.5, 0.0704], ["C", 0.3333, 0.8333, 0.0704], ["C", 0.1667, 1.0, 0.0704], ["C", 0.3333, 0.3333, 0.0704], ["C", 0.5, 0.6667, 0.0704], ["C", 0.5, 0.1667, 0.0704], ["C", 0.6667, 0.5, 0.0704], ["C", 0.8333, 0.8333, 0.0704], ["C", 0.6667, 1.0, 0.0704], ["C", 0.8333, 0.3333, 0.0704], ["C", 0.0, 0.6667, 0.0704], ["C", 0.0, 0.1667, 0.0704], ["Si", 0.1667, 0.5, 0.1128], ["Si", 0.3333, 0.8333, 0.1128], ["Si", 0.1667, 1.0, 0.1128], ["Si", 0.3333, 0.3333, 0.1128], ["Si", 0.5, 0.6667, 0.1128], ["Si", 0.5, 0.1667, 0.1128], ["Si", 0.6667, 0.5, 0.1128], ["Si", 0.8333, 0.8333, 0.1128], ["Si", 0.6667, 1.0, 0.1128], ["Si", 0.8333, 0.3333, 0.1128], ["Si", 0.0, 0.6667, 0.1128], ["Si", 0.0, 0.1667, 0.1128], ["C", 0.1667, 0.6667, 0.1269], ["C", 0.3333, 0.0, 0.1269], ["C", 0.1667, 0.1667, 0.1269], ["C", 0.3333, 0.5, 0.1269], ["C", 0.5, 0.8333, 0.1269], ["C", 0.5, 0.3333, 0.1269], ["C", 0.6667, 0.6667, 0.1269], ["C", 0.8333, 0.0, 0.1269], ["C", 0.6667, 0.1667, 0.1269], ["C", 0.8333, 0.5, 0.1269], ["C", 0.0, 0.8333, 0.1269], ["C", 0.0, 0.3333, 0.1269], ["Si", 0.1667, 0.6667, 0.1692], ["Si", 0.3333, 0.0, 0.1692], ["Si", 0.1667, 0.1667, 0.1692], ["Si", 0.3333, 0.5, 0.1692], ["Si", 0.5, 0.8333, 0.1692], ["Si", 0.5, 0.3333, 0.1692], ["Si", 0.6667, 0.6667, 0.1692], ["Si", 0.8333, 0.0, 0.1692], ["Si", 0.6667, 0.1667, 0.1692], ["Si", 0.8333, 0.5, 0.1692], ["Si", 0.0, 0.8333, 0.1692], ["Si", 0.0, 0.3333, 0.1692], ["C", 1.0, 0.5, 0.1832], ["C", 0.1667, 0.8333, 0.1832], ["C", 0.0, 0.0, 0.1832], ["C", 0.1667, 0.3333, 0.1832], ["C", 0.3333, 0.6667, 0.1832], ["C", 0.3333, 0.1667, 0.1832], ["C", 0.5, 0.5, 0.1832], ["C", 0.6667, 0.8333, 0.1832], ["C", 0.5, 1.0, 0.1832], ["C", 0.6667, 0.3333, 0.1832], ["C", 0.8333, 0.6667, 0.1832], ["C", 0.8333, 0.1667, 0.1832], ["Si", 1.0, 0.5, 0.2256], ["Si", 0.1667, 0.8333, 0.2256], ["Si", 0.0, 0.0, 0.2256], ["Si", 0.1667, 0.3333, 0.2256], ["Si", 0.3333, 0.6667, 0.2256], ["Si", 0.3333, 0.1667, 0.2256], ["Si", 0.5, 0.5, 0.2256], ["Si", 0.6667, 0.8333, 0.2256], ["Si", 0.5, 1.0, 0.2256], ["Si", 0.6667, 0.3333, 0.2256], ["Si", 0.8333, 0.6667, 0.2256], ["Si", 0.8333, 0.1667, 0.2256], ["C", 0.1667, 0.6667, 0.2397], ["C", 0.3333, 0.0, 0.2397], ["C", 0.1667, 0.1667, 0.2397], ["C", 0.3333, 0.5, 0.2397], ["C", 0.5, 0.8333, 0.2397], ["C", 0.5, 0.3333, 0.2397], ["C", 0.6667, 0.6667, 0.2397], ["C", 0.8333, 0.0, 0.2397], ["C", 0.6667, 0.1667, 0.2397], ["C", 0.8333, 0.5, 0.2397], ["C", 0.0, 0.8333, 0.2397], ["C", 0.0, 0.3333, 0.2397], ["H", 0.1667, 0.6667, 0.2637], ["H", 0.3333, 0.0, 0.2637], ["H", 0.1667, 0.1667, 0.2637], ["H", 0.3333, 0.5, 0.2637], ["H", 0.5, 0.8333, 0.2637], ["H", 0.5, 0.3333, 0.2637], ["H", 0.6667, 0.6667, 0.2637], ["H", 0.8333, 0.0, 0.2637], ["H", 0.6667, 0.1667, 0.2637], ["H", 0.8333, 0.5, 0.2637], ["H", 0.0, 0.8333, 0.2637], ["H", 0.0, 0.3333, 0.2637], ["O", 0.2116, 0.9757, 0.702], ["O", 0.9164, 0.3737, 0.9137], ["Al", 0.6684, 0.5799, 0.6746], ["O", 0.4741, 0.8367, 0.9111], ["Ti", 0.69, 0.4864, 0.8574], ["O", 0.9565, 0.7182, 0.7663], ["O", 0.1563, 0.8521, 0.8649], ["Al", 0.52, 0.7233, 0.789], ["O", 0.3924, 0.5401, 0.7967], ["O", 0.3137, 0.2661, 0.7049], ["Ti", 0.9485, 0.5461, 0.9025], ["N", 0.2534, 0.8353, 0.7547], ["O", 0.2491, 0.4224, 0.8804], ["O", 0.6774, 0.9562, 0.6988], ["Ti", 0.4986, 0.4392, 0.7846], ["O", 0.3998, 0.6422, 0.7007], ["O", 0.467, 0.8418, 0.8049], ["O", 0.397, 0.8765, 0.6992], ["N", 0.3073, 0.6954, 0.8582], ["Al", 0.5305, 0.6444, 0.7259], ["Al", 0.5676, 1.0, 0.8281], ["O", 0.9925, 0.5463, 0.8625], ["O", 0.1628, 0.0422, 0.8241], ["Ti", 0.6272, 0.9525, 0.9324], ["Ti", 0.1687, 0.5107, 0.8613], ["O", 0.3512, 0.0246, 0.9076], ["Al", 0.3906, 0.3862, 0.88], ["O", 0.1317, 0.0437, 0.7538], ["O", 0.4976, 0.1515, 0.705], ["Ti", 0.8519, 0.9333, 0.6869], ["O", 0.638, 0.1401, 0.9177], ["O", 0.1966, 0.8394, 0.9633], ["O", 0.9778, 0.111, 0.7028], ["O", 0.3322, 0.2147, 0.8617], ["Al", 0.1003, 0.0893, 0.79], ["O", 0.012, 0.5301, 0.9639], ["O", 0.4871, 0.0015, 0.8627], ["Al", 0.16, 0.6743, 0.6684], ["O", 0.9517, 0.1737, 0.8483], ["N", 0.8053, 0.2835, 0.7059], ["Ti", 0.8404, 0.3319, 0.6686], ["O", 0.8138, 0.652, 0.6506], ["O", 0.6555, 0.8518, 0.9633], ["O", 0.4837, 0.4773, 0.7425], ["Al", 0.2934, 0.272, 0.9395], ["O", 0.6685, 0.1205, 0.7547], ["Al", 0.3447, 0.0118, 0.9468], ["O", 0.1685, 0.3111, 0.9612], ["O", 0.3201, 0.6815, 0.6503], ["Ti", 0.0912, 0.814, 0.7301], ["O", 0.6472, 0.8239, 0.6492], ["Ti", 0.8652, 0.1086, 0.814], ["Ti", 0.193, 0.4176, 0.7888], ["Al", 0.8393, 0.0117, 0.8705], ["O", 0.4919, 0.9955, 0.9637], ["O", 0.563, 0.3732, 0.8173], ["O", 0.1933, 0.3298, 0.6508], ["Ti", 0.5056, 0.8131, 0.6783], ["O", 0.863, 0.6664, 0.8293], ["O", 0.3409, 0.1616, 0.6513], ["Al", 0.0279, 0.5956, 0.7776], ["O", 0.132, 0.4496, 0.8222], ["N", 0.3101, 0.2739, 0.7913], ["O", 0.9808, 0.9999, 0.9635], ["Ti", 0.6574, 0.5012, 0.939], ["N", 0.8135, 0.0213, 0.911], ["O", 0.7151, 0.1597, 0.8103], ["O", 0.7087, 0.9552, 0.8405], ["O", 0.5517, 0.5234, 0.8633], ["Al", 0.3657, 0.0147, 0.6784], ["O", 0.1391, 0.7211, 0.8081], ["Al", 0.3334, 0.3164, 0.6671], ["O", 0.4897, 0.7444, 0.7513], ["Ti", 0.3778, 0.1939, 0.8206], ["O", 0.8364, 0.176, 0.6496], ["O", 0.6856, 0.3486, 0.9612], ["O", 0.0342, 0.2168, 0.7878], ["O", 0.5855, 0.3227, 0.7621], ["O", 0.6723, 0.711, 0.6993], ["Al", 0.5235, 0.1388, 0.8891], ["O", 0.6419, 0.4453, 0.6999], ["Al", 0.0392, 0.7064, 0.8406], ["O", 0.1838, 0.8346, 0.6507], ["Al", 0.7157, 0.2727, 0.7781], ["N", 0.331, 0.1569, 0.9629], ["O", 0.0138, 0.5136, 0.6507], ["Al", 0.1779, 0.6689, 0.9497], ["N", 0.1202, 0.676, 0.7089], ["Ti", 0.1469, 0.0218, 0.8664], ["O", 0.1528, 0.681, 0.9116], ["O", 0.6591, 0.6743, 0.7888], ["Al", 0.3136, 0.8631, 0.7942], ["Al", 0.7768, 0.2737, 0.9388], ["O", 0.5074, 0.4941, 0.9641], ["O", 0.1427, 0.1568, 0.9132], ["Ti", 0.33, 0.8296, 0.884], ["Ti", 0.6512, 0.1091, 0.7158], ["O", 0.9537, 0.8728, 0.7103], ["O", 0.9622, 0.9751, 0.6515], ["N", 0.7713, 0.5446, 0.903], ["O", 0.4975, 0.4815, 0.6521], ["Ti", 0.2888, 0.7136, 0.7317], ["O", 0.448, 0.3703, 0.9158], ["O", 0.321, 0.6594, 0.9644], ["O", 0.4111, 0.0431, 0.8089], ["O", 0.6212, 0.3032, 0.8696], ["O", 0.1673, 0.546, 0.7635], ["Ti", 0.1271, 0.0846, 0.7153], ["Ti", 0.981, 0.1186, 0.9345], ["O", 0.8782, 0.4293, 0.783], ["O", 0.9608, 0.9437, 0.8696], ["O", 0.8355, 0.1757, 0.9622], ["O", 0.488, 0.9923, 0.651], ["Ti", 0.5115, 0.3202, 0.7237], ["Al", 0.8485, 0.7554, 0.7949], ["O", 0.9094, 0.948, 0.7981], ["O", 0.8005, 0.6404, 0.9627], ["O", 0.685, 0.3324, 0.6495]]}, "definitions": "The barrier for holes is the channel's valence edge less the insulator's, and that for electrons is the insulator's conduction edge less the channel's. By our own rule, the glass's valence edge passes over one filled level for every 20 anions, which in oxides usually puts it 0.2 to 0.7 eV under the highest, and with nitrogen can put it further. Its conduction edge passes over up to as many empty levels that are spread over fewer than ten atoms.", "run_times": ["r²SCAN and HSE06 on the channel's crystal (8 atoms): 8 s on 16 vCPUs (Intel Xeon).", "melt, quench and vibrations of the glass with PET-MAD, 6 runs (112 atoms): 2,227 to 2,305 s each on 4 vCPUs (AMD EPYC).", "r²SCAN relaxation of the glass in the DFT code, 6 runs (112 atoms): 220 to 938 s each on 16 vCPUs (AMD EPYC).", "levels of the glass in the DFT code, once with HSE06 and twice with dielectric-dependent PBE0, 6 runs (112 atoms): 280 to 652 s each on 16 vCPUs (AMD EPYC).", "melt and quench of the insulator on the channel with PET-MAD, 10 runs (286 atoms): 1,149 to 1,567 s each on 16 vCPUs (AMD EPYC).", "r²SCAN relaxation of the stack in the DFT code, 10 runs (382 atoms): 192 to 614 s each on 16 vCPUs (Intel Xeon)."]}